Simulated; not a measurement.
{"formula": "Cs3LaPu2S6", "space_group": "C2/m", "property": "orbital make-up of the electronic states", "method": {"name": "r²SCAN+rVV10, with Löwdin's projections of the states", "program": "our DFT code", "known_error": "In our tests on 61 crystals, our DFT code and VASP agreed within 0.05 eV on a centre and 1 point on a share nine times in ten, but another choice of orbitals often changes a share by 10 to 60% of itself, and typically moves a centre by 0.1 eV, or by 0.3 for an early metal's d and 0.7 for a metal's p."}, "notes": ["Our DFT code projects the states on free atoms' orbitals, made orthogonal by Löwdin's method, and our own script averages over energy, so counts and shares are approximate.", "A shell's centre is the mean energy of the middle 80% of its filled states, over all its element's atoms, and its marks are the means around their 10% and 90% points. Its count includes its share of the bonds, so a formally empty shell has one too.", "Energies are from the valence-band top, and states are counted down to −12 eV, or −17 for Cs 5p, La 5d, Pu 6d and S 3p. A shell may have gaps between its marks, so its centre is a mean and needn't be a level. Weight in a distant band can pull a mark far out, and the centre too.", "In reality the 5f states of Pu are much changed by spin–orbit coupling and by correlation, which are left out, so their figures are only a rough guide.", "The shares of the highest filled and the lowest empty state are means over any states that are degenerate with them. Those within 0.3 eV can differ, since a flatter band nearby can outweigh that state.", "The rest of the states lies in shells that aren't named, such as most elements' outer s, or in no orbital, as between the atoms. Most metals' empty p shells aren't projected on, so their neighbours' counts and shares take in part of that weight.", "The empty d shell of Cs isn't projected on, so the other atoms' shares take in part of that weight.", "The d shells of La and Pu are wide enough to take in part of the neighbours' states, so their weight in the filled states can be too high.", "The f shell of La is empty in the free atom, so its count is mixed in from other states, and its weight in the filled states depends much on the projection.", "These states are calculated without spin–orbit coupling, which would split Cs 5p.", "The remaining notes are on the crystal's structure and ground state.", "A partly filled 5f shell has several states in r²SCAN, and a calculation can end in one that is up to 0.1 eV per atom above the lowest, with another gap and another ranking of the magnetic orders.", "r²SCAN puts the filled 5f levels of plutonium too high and the empty ones too low, so the real gap may be much wider than r²SCAN's.", "r²SCAN+rVV10 can choose the wrong magnetic order, or give one to a crystal that really has none."], "caution": "The crystal's structure or ground state is in some doubt; see the notes after the results.", "structure": {"cell": {"a": 7.337, "b": 12.626, "c": 8.369, "beta": 107}, "sites": [["Cs", "2a", 0, 0, 0], ["Cs", "4g", 0, 0.3351, 0], ["La", "2d", 0, 0.5, 0.5], ["Pu", "4h", 0, 0.1668, 0.5], ["S", "4i", 0.2211, 0, 0.6849], ["S", "8j", 0.2324, 0.3294, 0.6862]], "relaxed_in": "r²SCAN+rVV10", "starting_structure": "a calculated one from the Alexandria database"}, "values": {"filled_shells": {"Cs 5p": {"electrons_per_atom": 5.9, "centre_eV": -9.26, "lower_mark_eV": -9.7, "upper_mark_eV": -9.0}, "La 5d": {"electrons_per_atom": 1.7, "centre_eV": null, "lower_mark_eV": null, "upper_mark_eV": -2.1}, "La 4f": {"electrons_per_atom": 0.2, "centre_eV": -2.15, "lower_mark_eV": -3.2, "upper_mark_eV": -1.1}, "Pu 6d": {"electrons_per_atom": 2.0, "centre_eV": null, "lower_mark_eV": null, "upper_mark_eV": -2.4}, "Pu 5f": {"electrons_per_atom": 5.3, "centre_eV": -0.67, "lower_mark_eV": -2.1, "upper_mark_eV": -0.1}, "S 3p": {"electrons_per_atom": 4.8, "centre_eV": -2.65, "lower_mark_eV": -3.6, "upper_mark_eV": -1.9}}, "shares_within_0.3_eV_of_the_valence_band_top_percent": {"Pu 5f": 92, "S 3p": 6, "La 5d": 1, "Pu 6d": 1, "the rest": 1}, "shares_within_0.3_eV_of_the_conduction_band_bottom_percent": {"Pu 5f": 88, "S 3p": 4, "Pu 6d": 2, "La 5d": 2, "the rest": 3}, "shares_of_the_highest_filled_state_percent": {"Pu 5f": 65, "S 3p": 30, "La 4f": 2, "Pu 6d": 1, "the rest": 1}, "shares_of_the_lowest_empty_state_percent": {"Pu 5f": 95, "La 5d": 3, "Pu 6d": 1, "the rest": 1}, "other_spins_edge_below_the_valence_band_top_eV": 1.69, "other_spins_edge_above_the_conduction_band_bottom_eV": 0.52, "top_and_bottom_have_opposite_spins": false}, "ground_state": {"method": "r²SCAN+rVV10", "program": "our DFT code", "energy_above_hull_meV_per_atom": 3, "magnetic_order": "ferromagnetic", "kind_of_order_is_decided_in_this_method": false}, "notes_on_the_results": {"notes": ["Part of La 5d lies far down, among the s bands, which pull its lower mark down to −12.1 eV, and can pull its centre too, which comes out at −3.89 eV, so neither is given as a value.", "Part of Pu 6d lies far down, among the s bands, which pull its lower mark down to −12.5 eV, and can pull its centre too, which comes out at −4.89 eV, so neither is given as a value.", "The highest energy at which Cs 5p holds most of the states is −8.90 eV, and the next band begins 4.65 eV above that.", "The remaining notes are on the crystal's structure and ground state.", "The ground state's moments on plutonium are the spins alone, without the orbital moments that spin–orbit coupling brings. The real moments on plutonium, and their order, may be quite different, or they may vanish.", "The magnetic order is undecided, since the lowest states are too close to rank with confidence.", "The gap depends on the order: in r²SCAN+rVV10 and on the same k-points, another state, with opposed spins and no net moment, has a gap that is 0.18 eV wider."]}, "run_times": {"this_property": ["Our DFT code, r²SCAN+rVV10 single point with density of states (12 atoms, 100 k-points, 567-point k-mesh for the density of states, spin-polarised): 2.6 min on 16 vCPUs (Intel Xeon)."]}}